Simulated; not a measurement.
{"material": "amorphous SiO₂/largely crystalline HfO₂ with an oxide layer of 50% Mg and 50% Tm, at 3.6×10¹⁴ cations/cm²", "family": "thinner and thicker dipole layers between amorphous silica and largely crystalline hafnia", "design": {"dopant": "Mg", "codopant": "Tm", "share": 50, "cations": 4}, "added_cations_1e14_per_cm2": {"Mg": 1.81, "Tm": 1.81}, "method": "Learned potentials made this structure. NEP89 quenched the two films, and PET-MAD relaxed them, and then, with every mass set to 25 u, melted the middle of the stack at 5000 K, held it at 3200 K for 4.5 ps, cooled it to 1400 K in 9 ps and then to 100 K, and relaxed it. r²SCAN in our DFT code at 500 eV (PAW, Γ point, dipole correction) then relaxed it for up to 12 steps, towards 0.12 eV/Å. Atoms tagged 0 stayed where the potentials put them, and those tagged 2 moved as one body. The undoped stacks' and crystalline oxides' values were calculated beforehand in our DFT code, with the same PAW files. A threshold shift is the vacuum step of a blank, which is the same stack with a layer of HfO₂, less this stack's. The learned potential is poor for open 4f shells, so it melted Lu in place of Tm, and only the DFT relaxation tells the two apart. There Tm is trivalent, with its 4f electrons held in the core, so their levels are left out of the gap. The blank's layer has as many cations as this one. What HSE06 adds to the blank is taken from a blank with eight. No cell was tested for whether bonds still join the silica to the hafnia.", "check_against_measurements": "At this dose the method failed its check. With La, Al and Y, mean shifts from the blank were 0.165 V off, where predicting no shift gives 0.166, though the three came out in the measured order. From the stack with no layer, which wasn't the check's zero, they were 0.05 V off. The measured values were interpolated or scaled from other doses, and the other elements and quantities are unchecked at this one. Measured with Mg alone, in other stacks: −0.2 V (Ritzenthaler et al., ICICDT 2015) and −0.5 V (Sato et al., VLSI Symposium 2008), both at unknown doses. No measured shift was compared for Tm.", "limits": "There is no silicon channel, gate metal or fixed charge, and the layer was put at the interface by hand. The potentials have no explicit long-range electrostatics. PET-MAD's energies favour large dipoles more than r²SCAN's do, so it probably exaggerates differences between layers. The slab's free faces can set its gap. The melt's height is fixed by an assumed volume for each oxide, which the added thickness mostly repeats.", "note": "This is one small glass. Its step scatters from glass to glass by 0.6 to 1.2 V, depending on the layer, so only the mean of many is a prediction. A state's shares are as our DFT code divides it among the atoms, and another division would give other shares.", "caution": "Some of these results are doubtful; see the notes after them.", "zero_of_the_shifts": "The blank only adds HfO₂ to HfO₂, which should shift nothing, yet its vacuum step lies 0.21 ± 0.05 V from that of the stack with no layer, for an unknown cause. So the zero of these shifts is unsure by about that much, and those from the blank were mostly more negative than the measured ones.", "threshold_shift_of_all_cells_V": {"mean": -0.26, "standard_error": 0.084, "cells": 127, "mean_from_the_stack_with_no_layer": -0.047}, "r2SCAN": {"vacuum_step_hafnia_less_silica_eV": -1.875, "slab_gap_eV": 3.529, "highest_filled_state_shares": {"O": 0.95, "Si": 0.03, "Hf": 0.0, "Tm": 0.02, "Mg": 0.0}, "lowest_empty_state_shares": {"O": 0.48, "Si": 0.47, "Hf": 0.04, "Tm": 0.0, "Mg": 0.0}, "threshold_shift_V": 0.169, "largest_force_left_eV_per_angstrom": 0.107, "dopants": {"Mg": {"effective_coordination_number": 4.33, "oxygen_bond_angstrom": 1.99, "share_of_its_oxygens_on_Si": 0.44, "share_of_its_oxygens_on_Hf": 0.78}, "Tm": {"effective_coordination_number": 5.66, "oxygen_bond_angstrom": 2.235, "share_of_its_oxygens_on_Si": 0.58, "share_of_its_oxygens_on_Hf": 0.58}}, "Si_O_Si_bridges": 40, "oxygens_on_one_Si": 15, "O_O_bonds": 0}, "structure_from_the_learned_potentials": {"cell_angstrom": [10.5, 10.5, 28.0], "elements": "O O O O O Si Si O Si Si Si Si O O O O O O Si O O O Si O Si Si O Si Si O O O O O O Si O O O O Si O O O O Si Si Si O O O Si Si Si O O O O O O O Si O O O Si O O Si Si O O Hf Hf O Hf Hf O Hf O O O O O Hf O O O O Hf O O Hf Hf Hf Hf Hf O Hf O O Hf Hf O O O O O O O O Hf O O Hf O Hf O O O O O Hf O O Hf O O O O O Hf O O O O Hf O Hf O O O Hf O Tm O O Tm O Mg O O Mg", "tags": "111000101010110100111100010011000101110011101011010100111101110001110000212121122211121111122121111122212111222222222221211111122122211121121222111111111", "positions_angstrom": [[7.606, 0.818, 10.089], [1.135, 7.938, 9.878], [9.855, 8.748, 13.431], [3.056, 2.138, 5.551], [9.836, 2.84, 7.844], [6.588, 8.017, 8.801], [10.282, 7.398, 14.301], [6.633, 6.939, 7.597], [2.748, 8.221, 9.575], [5.746, 5.693, 7.109], [5.503, 2.025, 13.498], [9.728, 3.36, 6.29], [9.215, 9.252, 10.679], [0.352, 4.45, 16.979], [7.892, 8.933, 8.646], [1.837, 1.008, 12.217], [4.562, 0.267, 6.718], [6.863, 2.815, 7.784], [4.251, 7.912, 12.374], [0.338, 3.2, 12.302], [8.27, 3.229, 11.223], [6.651, 7.448, 10.297], [1.737, 2.535, 6.385], [1.404, 1.349, 7.461], [3.181, 6.99, 6.964], [0.128, 6.724, 9.848], [0.522, 5.616, 8.793], [4.098, 9.515, 7.585], [9.226, 10.299, 13.522], [2.153, 10.419, 14.701], [2.936, 9.624, 8.737], [5.341, 8.984, 8.474], [10.031, 4.957, 6.415], [9.774, 0.762, 12.33], [1.696, 6.51, 6.563], [0.436, 1.697, 11.671], [3.354, 8.278, 13.671], [5.487, 5.509, 15.015], [3.284, 7.019, 8.599], [5.412, 4.876, 8.47], [6.36, 9.056, 13.753], [0.466, 1.671, 10.022], [4.834, 6.418, 12.627], [1.871, 3.975, 7.153], [4.243, 0.94, 13.392], [6.883, 3.196, 6.189], [6.112, 6.015, 13.589], [2.668, 1.104, 13.595], [3.531, 8.483, 6.462], [4.964, 3.5, 13.382], [0.426, 2.668, 5.429], [2.494, 8.794, 14.908], [5.512, 3.273, 8.584], [0.095, 1.511, 8.416], [9.466, 6.292, 10.772], [9.388, 7.039, 15.568], [10.202, 6.218, 13.192], [1.247, 7.794, 14.943], [6.562, 4.777, 6.06], [6.531, 1.631, 12.333], [7.671, 9.812, 13.174], [8.564, 10.136, 9.497], [9.449, 0.382, 8.319], [4.343, 6.039, 6.384], [8.344, 2.953, 5.582], [7.11, 2.148, 10.908], [5.8, 2.769, 10.085], [3.41, 8.093, 11.018], [0.892, 5.282, 7.255], [4.426, 1.811, 6.342], [4.299, 2.592, 7.765], [5.72, 2.302, 5.494], [7.38, 1.798, 22.141], [1.991, 0.38, 17.077], [2.128, 0.655, 22.56], [0.336, 2.939, 18.408], [3.88, 1.805, 22.14], [5.486, 9.097, 18.706], [0.25, 8.375, 18.46], [2.125, 5.909, 22.568], [0.377, 3.058, 20.562], [9.128, 8.348, 22.51], [4.106, 6.435, 17.585], [3.118, 8.925, 16.438], [5.821, 0.445, 16.414], [5.632, 0.655, 22.564], [5.612, 9.475, 15.083], [6.152, 1.718, 15.0], [2.184, 9.557, 18.868], [7.516, 2.922, 18.494], [0.771, 1.962, 16.516], [0.375, 5.584, 20.754], [3.875, 7.059, 22.138], [3.679, 8.231, 18.341], [9.128, 9.716, 21.032], [9.186, 4.463, 12.586], [5.697, 5.243, 17.021], [5.6, 4.185, 18.9], [0.7, 3.439, 15.086], [7.362, 4.082, 16.884], [9.125, 5.907, 22.571], [0.377, 1.801, 22.141], [5.629, 9.72, 21.035], [9.124, 9.587, 19.0], [5.627, 5.911, 22.568], [3.956, 3.895, 16.826], [6.902, 6.762, 17.396], [3.915, 1.012, 16.961], [7.38, 0.333, 20.743], [5.627, 3.097, 22.515], [9.128, 3.093, 22.524], [2.127, 9.722, 21.032], [2.124, 8.35, 22.504], [0.377, 8.31, 20.551], [7.378, 7.056, 22.14], [0.377, 0.337, 20.746], [9.127, 4.466, 21.049], [7.387, 3.056, 20.562], [5.624, 8.351, 22.51], [5.925, 1.689, 18.202], [3.878, 8.311, 20.552], [9.154, 4.23, 18.957], [2.327, 5.356, 17.227], [2.186, 4.221, 18.874], [2.374, 2.503, 14.351], [7.49, 8.446, 18.369], [2.102, 1.721, 18.628], [7.382, 8.305, 20.554], [3.876, 5.583, 20.755], [2.081, 4.945, 15.245], [3.881, 0.337, 20.748], [5.628, 4.471, 21.046], [2.129, 3.096, 22.516], [9.135, 1.808, 18.093], [7.478, 9.943, 17.03], [9.342, 0.524, 14.9], [0.376, 7.058, 22.138], [6.889, 7.498, 13.835], [4.021, 2.613, 18.413], [9.126, 0.65, 22.562], [0.361, 9.698, 16.985], [7.379, 5.583, 20.754], [2.125, 4.469, 21.044], [3.879, 3.058, 20.558], [8.926, 5.617, 16.972], [1.747, 7.047, 18.128], [9.21, 7.15, 18.388], [8.155, 7.789, 11.724], [5.44, 9.005, 12.408], [9.253, 0.316, 16.775], [9.405, 3.905, 14.486], [7.35, 5.315, 12.849], [3.762, 4.077, 14.683]]}, "structure_after_r2SCAN": {"cell_angstrom": [10.5, 10.5, 28.0], "elements": "O O O O O Si Si O Si Si Si Si O O O O O O Si O O O Si O Si Si O Si Si O O O O O O Si O O O O Si O O O O Si Si Si O O O Si Si Si O O O O O O O Si O O O Si O O Si Si O O Hf Hf O Hf Hf O Hf O O O O O Hf O O O O Hf O O Hf Hf Hf Hf Hf O Hf O O Hf Hf O O O O O O O O Hf O O Hf O Hf O O O O O Hf O O Hf O O O O O Hf O O O O Hf O Hf O O O Hf O Tm O O Tm O Mg O O Mg", "tags": "111000101010110100111100010011000101110011101011010100111101110001110000212121122211121111122121111122212111222222222221211111122122211121121222111111111", "positions_angstrom": [[7.589, 0.825, 10.064], [0.993, 7.996, 9.66], [9.856, 9.159, 13.503], [3.056, 2.138, 5.551], [9.836, 2.84, 7.844], [6.588, 8.017, 8.801], [10.133, 7.724, 14.229], [6.633, 6.939, 7.597], [2.629, 8.226, 9.492], [5.746, 5.693, 7.109], [5.38, 2.133, 13.328], [9.728, 3.36, 6.29], [9.244, 9.277, 10.66], [0.17, 4.603, 16.669], [7.892, 8.933, 8.646], [1.701, 1.111, 12.064], [4.562, 0.267, 6.718], [6.863, 2.815, 7.784], [4.121, 7.984, 12.215], [0.217, 3.301, 12.412], [8.239, 3.287, 11.126], [6.662, 7.452, 10.292], [1.737, 2.535, 6.385], [1.404, 1.349, 7.461], [3.181, 6.99, 6.964], [0.029, 6.758, 9.748], [0.522, 5.616, 8.793], [4.098, 9.515, 7.585], [9.016, 10.568, 13.419], [2.045, 10.496, 14.444], [2.936, 9.624, 8.737], [5.341, 8.984, 8.474], [10.031, 4.957, 6.415], [9.586, 0.943, 12.177], [1.696, 6.51, 6.563], [0.308, 1.838, 11.617], [3.347, 8.288, 13.592], [5.236, 5.59, 14.733], [3.284, 7.019, 8.599], [5.412, 4.876, 8.47], [6.184, 9.152, 13.539], [0.397, 1.844, 9.992], [4.68, 6.474, 12.338], [1.871, 3.975, 7.153], [4.147, 1.028, 13.129], [6.883, 3.196, 6.189], [5.909, 6.092, 13.342], [2.584, 1.198, 13.4], [3.531, 8.483, 6.462], [4.824, 3.587, 13.094], [0.426, 2.668, 5.429], [2.401, 8.897, 14.705], [5.512, 3.273, 8.584], [0.095, 1.511, 8.416], [9.376, 6.264, 10.65], [9.332, 7.418, 15.57], [9.762, 6.664, 13.04], [1.19, 7.85, 14.727], [6.562, 4.777, 6.06], [6.554, 1.7, 12.318], [7.558, 9.846, 13.032], [8.558, 10.142, 9.486], [9.449, 0.382, 8.319], [4.343, 6.039, 6.384], [8.344, 2.953, 5.582], [7.098, 2.163, 10.862], [5.769, 2.756, 10.08], [3.122, 8.14, 10.99], [0.892, 5.282, 7.255], [4.426, 1.811, 6.342], [4.299, 2.592, 7.765], [5.72, 2.302, 5.494], [7.146, 1.958, 21.807], [1.764, 0.528, 16.828], [1.893, 0.815, 22.226], [0.122, 3.1, 18.081], [3.645, 1.965, 21.806], [5.258, 9.252, 18.378], [-0.007, 8.466, 18.1], [1.89, 6.068, 22.234], [0.142, 3.218, 20.228], [8.893, 8.508, 22.176], [3.887, 6.583, 17.26], [2.981, 9.1, 16.223], [5.562, 0.537, 16.228], [5.397, 0.814, 22.23], [5.422, 9.623, 14.836], [5.892, 1.883, 14.881], [1.93, 9.689, 18.562], [7.293, 3.06, 18.168], [0.58, 2.121, 16.221], [0.14, 5.743, 20.42], [3.64, 7.218, 21.804], [3.442, 8.339, 18.074], [8.893, 9.876, 20.697], [9.002, 4.659, 12.408], [5.476, 5.386, 16.735], [5.373, 4.349, 18.585], [0.523, 3.54, 14.732], [7.132, 4.216, 16.563], [8.89, 6.066, 22.237], [0.142, 1.961, 21.807], [5.394, 9.879, 20.701], [8.91, 9.725, 18.655], [5.392, 6.07, 22.233], [3.726, 4.047, 16.518], [6.696, 6.897, 17.04], [3.669, 1.181, 16.714], [7.145, 0.493, 20.409], [5.392, 3.256, 22.181], [8.893, 3.253, 22.189], [1.892, 9.882, 20.698], [1.889, 8.509, 22.17], [0.142, 8.469, 20.217], [7.143, 7.215, 21.806], [0.142, 0.496, 20.411], [8.892, 4.625, 20.714], [7.152, 3.216, 20.228], [5.389, 8.511, 22.176], [5.691, 1.837, 17.956], [3.643, 8.47, 20.218], [8.918, 4.394, 18.616], [2.106, 5.503, 16.874], [1.982, 4.379, 18.541], [2.29, 2.574, 14.172], [7.27, 8.551, 18.059], [1.848, 1.868, 18.372], [7.147, 8.465, 20.22], [3.642, 5.742, 20.421], [1.875, 5.042, 14.885], [3.646, 0.496, 20.414], [5.392, 4.63, 20.712], [1.894, 3.256, 22.181], [8.921, 1.96, 17.823], [7.257, 10.07, 16.758], [8.99, 0.943, 14.715], [0.141, 7.217, 21.803], [6.667, 7.572, 13.659], [3.77, 2.778, 18.108], [8.891, 0.81, 22.227], [0.145, 9.842, 16.65], [7.144, 5.742, 20.42], [1.89, 4.629, 20.71], [3.644, 3.218, 20.224], [8.73, 5.718, 16.653], [1.536, 7.18, 17.826], [8.954, 7.235, 18.181], [8.164, 7.847, 11.738], [5.282, 9.104, 12.182], [9.014, 0.446, 16.553], [9.233, 4.319, 14.346], [7.172, 5.402, 12.637], [3.597, 4.17, 14.395]]}, "notes_on_the_results": {"known_limit": "Where our DFT code holds a lanthanide's 4f shell in the core, it uses pslibrary's PAW files with an added f projector. That projector was set by agreement with VASP, so a repeat in VASP isn't wholly independent. "}, "run_times": ["melt and quench of 2 cells with the learned potential PET-MAD, 64 runs (153 atoms): 1,889 to 3,567 s each on 4 vCPUs (AMD EPYC, Intel Xeon).", "r²SCAN relaxation in our DFT code, 128 runs (153 atoms): 100 to 646 s each on 16 vCPUs (AMD EPYC, Intel Xeon).", "HSE06 single point in our DFT code, 4 runs (153 atoms): 414 to 759 s each on 16 vCPUs (AMD EPYC)."]}